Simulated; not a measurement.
{"series": "Exchange of Me in GaMe2Cl with a co-reactant, in the gas", "what_changes": "the co-reactant", "about": "These values are gathered from the members' own records, and the series may have further members that aren't given here. A pair of members is compared in the methods that have both. The methods disagree on it if two put it in opposite orders, each by more than any stated margin, and it's otherwise too close to tell if one is within that margin. Signs are counted likewise. A percentage is null where the mean size is within the margin. Agreement between methods doesn't show that they're right.", "quantities": [{"quantity": "the reaction's enthalpy at 298 K, in kJ/mol", "methods_and_checks": ["Single points, in Gaussian bases, on PBE0-D3(BJ) structures, with shared vibrational and spin–orbit terms. CCSD(T) is in a triple-zeta basis, with MP2's correction to quadruple zeta. A member may never have been made. The check that follows covers only the members that are marked as within it. On 30 measured exchange enthalpies (nearly all the mean, per ligand, of replacing all of a centre's halides, methyls or hydrides with HF or water), ωB97M-V is off by a mean of 5 kJ/mol (11%), and passes the marks that were set beforehand."], "members": [{"member": "HF, which leaves F on the centre and gives H–Me", "note": "It's within the check.", "ωB97M-V": -94.0, "PBE0-D3(BJ)": -89.8, "r²SCAN-D4": -102.0, "ωB97M(2)": -96.6, "CCSD(T)": -91.0}, {"member": "NH3, which leaves NH2 on the centre and gives H–Me", "ωB97M-V": -51.0, "PBE0-D3(BJ)": -48.8, "r²SCAN-D4": -54.0, "ωB97M(2)": -54.1, "CCSD(T)": -54.2}, {"member": "H2O, which leaves OH on the centre and gives H–Me", "ωB97M-V": -68.6, "PBE0-D3(BJ)": -65.9, "r²SCAN-D4": -75.7, "ωB97M(2)": -73.0, "CCSD(T)": -70.6}], "agreement": {"margin": 4.0, "all methods": {"on_each_member's_sign": {"agree": 3, "disagree": 0}, "on_each_pair's_order": {"agree": 3, "disagree": 0}}, "PBE0-D3(BJ) against ωB97M-V": {"on_each_member's_sign": {"agree": 3, "disagree": 0}, "on_each_pair's_order": {"agree": 3, "disagree": 0}, "mean_difference": 3.03, "mean_absolute_difference_as_percent_of_the_mean_size": 4.3, "mean_absolute_difference_in_changes_between_members_as_percent_of_their_mean_size": 4.7}, "r²SCAN-D4 against ωB97M-V": {"on_each_member's_sign": {"agree": 3, "disagree": 0}, "on_each_pair's_order": {"agree": 3, "disagree": 0}, "mean_difference": -6.03, "mean_absolute_difference_as_percent_of_the_mean_size": 8.5, "mean_absolute_difference_in_changes_between_members_as_percent_of_their_mean_size": 11.6}, "ωB97M(2) against ωB97M-V": {"on_each_member's_sign": {"agree": 3, "disagree": 0}, "on_each_pair's_order": {"agree": 3, "disagree": 0}, "mean_difference": -3.37, "mean_absolute_difference_as_percent_of_the_mean_size": 4.7, "mean_absolute_difference_in_changes_between_members_as_percent_of_their_mean_size": 4.2}, "CCSD(T) against ωB97M-V": {"on_each_member's_sign": {"agree": 3, "disagree": 0}, "on_each_pair's_order": {"agree": 3, "disagree": 0}, "mean_difference": -0.733, "mean_absolute_difference_as_percent_of_the_mean_size": 3.8, "mean_absolute_difference_in_changes_between_members_as_percent_of_their_mean_size": 14.4}}}, {"quantity": "the saddle point's enthalpy over the separate reactants at 298 K, in kJ/mol", "methods_and_checks": ["Single points, in Gaussian bases, on PBE0-D3(BJ) structures, with shared vibrational and spin–orbit terms. CCSD(T) is in a triple-zeta basis, with MP2's correction to quadruple zeta. A member may never have been made. The check that follows covers only the members that are marked as within it. A check on 9 measured activation energies (of β-hydride elimination from alkyls of B, Al and Ga, and of the decay of SiH4, Si2H6 and GeH4) missed its marks, as only 5 gave a saddle in PBE0. With ωB97M-V added for such saddles, 9 of the same cases give one, and ωB97M-V is off by a mean of 10 kJ/mol (6.3%), and most on Si2H6, whose saddle lies under its products. Its changes between like molecules are 83% off, and too few are clear for a verdict. Any complex of the two reactants isn't calculated here. Where a Lewis acid meets a base such as NH3 or H2O, the barrier from their complex can be higher by 100 kJ/mol or more."], "members": [{"member": "HF, which leaves F on the centre and gives H–Me", "ωB97M-V": 36.1, "PBE0-D3(BJ)": 29.8, "r²SCAN-D4": 16.3, "ωB97M(2)": 39.6, "CCSD(T)": 44.5}, {"member": "NH3, which leaves NH2 on the centre and gives H–Me", "ωB97M-V": 83.9, "PBE0-D3(BJ)": 70.6, "r²SCAN-D4": 64.1, "ωB97M(2)": 84.8, "CCSD(T)": 84.0}, {"member": "H2O, which leaves OH on the centre and gives H–Me", "ωB97M-V": 60.4, "PBE0-D3(BJ)": 51.1, "r²SCAN-D4": 39.7, "ωB97M(2)": 61.5, "CCSD(T)": 63.1}], "agreement": {"margin": 4.0, "all methods": {"on_each_member's_sign": {"agree": 3, "disagree": 0}, "on_each_pair's_order": {"agree": 3, "disagree": 0}}, "PBE0-D3(BJ) against ωB97M-V": {"on_each_member's_sign": {"agree": 3, "disagree": 0}, "on_each_pair's_order": {"agree": 3, "disagree": 0}, "mean_difference": -9.63, "mean_absolute_difference_as_percent_of_the_mean_size": 16.0, "mean_absolute_difference_in_changes_between_members_as_percent_of_their_mean_size": 14.6}, "r²SCAN-D4 against ωB97M-V": {"on_each_member's_sign": {"agree": 3, "disagree": 0}, "on_each_pair's_order": {"agree": 3, "disagree": 0}, "mean_difference": -20.1, "mean_absolute_difference_as_percent_of_the_mean_size": 33.4, "mean_absolute_difference_in_changes_between_members_as_percent_of_their_mean_size": 1.9}, "ωB97M(2) against ωB97M-V": {"on_each_member's_sign": {"agree": 3, "disagree": 0}, "on_each_pair's_order": {"agree": 3, "disagree": 0}, "mean_difference": 1.83, "mean_absolute_difference_as_percent_of_the_mean_size": 3.0, "mean_absolute_difference_in_changes_between_members_as_percent_of_their_mean_size": 5.4}, "CCSD(T) against ωB97M-V": {"on_each_member's_sign": {"agree": 3, "disagree": 0}, "on_each_pair's_order": {"agree": 3, "disagree": 0}, "mean_difference": 3.73, "mean_absolute_difference_as_percent_of_the_mean_size": 6.2, "mean_absolute_difference_in_changes_between_members_as_percent_of_their_mean_size": 17.4}}}]}